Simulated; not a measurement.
{"formula": "PbSnTe2", "space_group": "R3m", "property": "point defect", "of": {"defect": "Bi on Pb's site"}, "method": {"name": "r²SCAN+rVV10 supercell at one k-point, searched from several starting structures in PBEsol, corrected for its size, and set against HSE06's band edges", "program": "VASP 6.6.1, with our DFT code for the band edges and the permittivity, and pydefect 0.10.1 for the correction", "known_error": "Twenty donors' levels were 0.15 eV from measured ones on average, but the seven deeper than 0.1 eV were 0.4 off and the worst 1.4; formation energies were 0.5 eV off for Schottky and Frenkel pairs, nearly all in halides, and a like calculation of neutral oxygen vacancies was 0.8 eV off."}, "notes": ["Charges from +1 to −1 were calculated, in a supercell of 48 atoms whose images lie 12.2 Å apart. There, at one mean-value k-point, away from Γ, VASP relaxed eleven defect structures with PBEsol, and then, with r²SCAN+rVV10, the best at each charge that the defect held. A relaxation stops, often at its first step in the second functional, once it is predicted to gain under 4 meV more in the first or 8 meV in the second, and that gain is counted. One that runs out of steps may have up to 50 meV left. The size correction (after Kumagai and Oba) uses a static permittivity of 37 to 45 by axis.", "Spin–orbit coupling is left out, and could move a level in the 6p shell of Bi by half an eV or more, though hardly one in its 6s shell.", "The remaining notes are on the crystal's structure and ground state.", "Without spin–orbit coupling, the gap in r²SCAN+rVV10 of a compound of Pb, Bi or Po can be far wider than the real one, as it is in PbTe and Bi₂Te₃.", "With spin–orbit coupling a gap in r²SCAN+rVV10 is usually too narrow, so it needn't be nearer the real one than the gap without."], "caution": "Some of these results are doubtful; see the notes after them.", "structure": {"cell": {"a": 4.42, "c": 24.235}, "sites": [["Pb", "3a", 0, 0, 0], ["Sn", "3a", 0, 0, 0.172], ["Te", "3a", 0, 0, 0.5937], ["Te", "3a", 0, 0, 0.7713]], "relaxed_in": "r²SCAN+rVV10", "starting_structure": "a calculated one from the Alexandria database"}, "values": {"host_band_gap_eV": 0.53, "stable_charges": [1, -1], "further_charges_may_be_stable": true, "transition_levels": [{"charges": "+1/-1", "above_valence_band_eV": 0.09, "below_conduction_band_eV": 0.43}], "formation_energy_with_fermi_level_at_valence_band_top_eV": {"+1": 0.17, "-1": 0.35}, "formation_energy_with_fermi_level_in_mid_gap_eV": 0.09, "growth_for_these_energies": {"favours_the_defect": "most", "chemical_potentials_from_elements_at_0_K_eV": {"Bi": -0.01, "Pb": -0.52}, "in_equilibrium_with": ["the phases into which the crystal would decompose, in its place", "solid PbTe from the Materials Project", "solid SnTe from the Materials Project", "solid Bi₄Te₃ from the Materials Project", "solid Bi₂SnTe₄ from the Materials Project"]}}, "ground_state": {"method": "r²SCAN+rVV10", "program": "our DFT code", "energy_above_hull_meV_per_atom": 58, "magnetic_order": "none"}, "notes_on_the_results": {"notes": ["Aligned by the mean electrostatic potential, HSE06's valence-band top lies 0.09 eV below r²SCAN+rVV10's, and its conduction-band bottom 0.10 eV above r²SCAN+rVV10's, whose gap is 0.34 eV with the supercell's settings. Spin–orbit coupling is left out, and may narrow that gap by up to about 1 eV. Unless it is said below, a deep level stays put while those edges move, so its depth changes by that edge's shift.", "The level (+1/−1) takes more than one electron at once, but there the charge 0 lies 0.09 eV higher by a hydrogen-like estimate, so near that a negative U isn't shown.", "At a charge of +1, it has 6 Te at 2.99 to 3.74 Å, where Pb had 6 Te at 3.10 to 3.60 Å. At a charge of −1, it has 4 Te at 3.06 to 3.28 Å and 2 Pb at 3.28 to 3.67 Å, where Pb had 6 Te at 3.10 to 3.60 Å (of which 2 Te are now 3.92 to 4.13 Å away), and lies 0.9 Å off the site.", "These energies put the crystal 58 meV per atom above its competing phases of other formulas, so it is taken as level with them, which narrows the chemical potentials' range or fixes them.", "With the Fermi level less than 0.18 eV below the conduction-band bottom its energy is below zero, so it would form until it had pushed the Fermi level back. No growth is in equilibrium with so unstable a crystal. Its own atoms' chemical potentials are on average 0.06 eV higher than those that are used, and one element's may be many times that, which would shift the formation energies, but not the levels.", "The level (+1/−1) lies so near the valence-band top that the charge +1 may not be stable. Only the nearest neighbours are listed, so longer bonds may be left out.", "The remaining notes are on the crystal's structure and ground state.", "Another structure of this formula, one from the Materials Project in space group R-3m, lies 53 meV per atom below the crystal."]}, "run_times": {"this_property": ["Our DFT code, r²SCAN single point, 2 runs (4 atoms): 5 s (75 k-points) and 8 s (338 k-points) on 4 vCPUs (AMD EPYC).", "Our DFT code, r²SCAN single point with band energies, 5 runs (4 atoms, 196 k-points): from 5 s (bands at 4 k-points) to 13 s (bands at 99 k-points) on 4 vCPUs (AMD EPYC), summing to 41 s.", "Our DFT code, HSE06 single point with band energies (4 atoms, 108 k-points, bands at 9 k-points): 86 s on 16 vCPUs (AMD EPYC).", "Our DFT code, r²SCAN DFPT Γ-point phonons, permittivity and Born charges with their ground state (4 atoms, 196 k-points, 784-point k-mesh for the density and further k-points of its own for the field's response): 44 s on 16 vCPUs (AMD EPYC).", "pydefect, finite-size charge corrections, 10 runs: 2 to 3 s each on 4 vCPUs, summing to 22 s.", "Its runs, timed or not, include those on the perfect crystal, and any on an element, but not those behind its hull of competing phases."]}}